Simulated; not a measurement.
{"material": "Cu(001) on Zr-ended ZrB₂(0001) (aluminium diboride structure)", "family": "metal films on borides", "design": {"metal": "Cu(001)", "substrate": "ZrB2(0001):Zr"}, "interface": "Cu(001) on Zr-ended ZrB₂(0001) (aluminium diboride structure)", "metal_structure": "fcc", "model": "A clean film on a clean face, at 0 K. It is strained to a common cell with at least six of its atoms to a layer, and never to a smaller one or a multiple of that, even where the two lattices match, so it usually meets the face at many different sites. The work of adhesion is the work to part them, or twice the metal's surface energy if that is less. The contact angle follows from it by the Young–Dupré equation.", "method": "r²SCAN+rVV10 with PAW at 450 eV, in the DFT code. The learned potential PET-MAD searched for the face's reconstruction and the film's placing, and DFT relaxed the lowest that it found, with the ceramic's lower half held and the film's outer layers rigid. There is no dipole correction. Each material's crystal and surface energy, and an insulator's band edges, were calculated once beforehand, and aren't among this design's timed runs.", "check_against_measurements": {"summary": "The work of adhesion was compared with published wetting, mostly read at second hand (Samsonov 1973, Passerone 2006 and 2007, and others). Nearly all is of liquid drops, whose works were divided by 0.78, the median ratio of the liquids' measured tensions to the calculated surface energies. On 18 pairs, changes were 1.21 J/m² off, against 1.36 for predicting none. All 18 were calculated to wet fully, though 13 were measured at over 90°, perhaps on oxidised faces. Each value is then twice the metal's surface energy, whatever the substrate. With one disputed pair, Cu on TiB₂, the method is no better than predicting no change. The height is unchecked. Those pairs are all on TiB₂, ZrB₂ and HfB₂, so the other borides are unchecked, as are films of Sb, Bi and compounds.", "properties": {"work of adhesion": {"bar": "missed, with an error in a change of 1.21 J/m² where at most 0.45 was allowed, and 55% of signs right where 80% were needed", "least_change_taken_as_resolved": "1.3 J/m²"}}}, "caution": "Some of these results are doubtful; see the notes after them.", "work_of_adhesion_J_per_m2": 4.03, "work_to_part_J_per_m2": 4.03, "work_to_part_before_sides_relax_J_per_m2": 4.14, "work_to_part_by_PET_MAD_J_per_m2": 3.38, "contact_angle_degrees": 6, "metal_surface_energy_J_per_m2": 2.02, "ceramic_surface_energy_mean_of_both_faces_J_per_m2": 4.35, "first_layer_above_highest_ceramic_atom_angstrom": 2.38, "first_layer_to_nearest_ceramic_atom": {"Cu–B": {"least_angstrom": 4.01, "mean_angstrom": 4.19}, "Cu–Zr": {"least_angstrom": 2.6, "mean_angstrom": 2.7}}, "area_angstrom2": 86.7, "film_principal_strains": [-0.0267, -0.0634], "angle_as_laid_between_film_shortest_in_plane_bond_and_face_shortest_repeat_degrees": 4.3, "k_mesh": [5, 2, 1], "structure_relaxed_by_PET_MAD": {"cell_angstrom": [[-0.0, 5.48, 0.0], [-15.82, 0.0, 0.0], [0.0, 0.0, 27.755]], "elements": ["B", "B", "B", "B", "B", "B", "B", "B", "B", "B", "B", "B", "B", "B", "B", "B", "B", "B", "B", "B", "Zr", "Zr", "Zr", "Zr", "Zr", "Zr", "Zr", "Zr", "Zr", "Zr", "B", "B", "B", "B", "B", "B", "B", "B", "B", "B", "B", "B", "B", "B", "B", "B", "B", "B", "B", "B", "Zr", "Zr", "Zr", "Zr", "Zr", "Zr", "Zr", "Zr", "Zr", "Zr", "B", "B", "B", "B", "B", "B", "B", "B", "B", "B", "B", "B", "B", "B", "B", "B", "B", "B", "B", "B", "Zr", "Zr", "Zr", "Zr", "Zr", "Zr", "Zr", "Zr", "Zr", "Zr", "Cu", "Cu", "Cu", "Cu", "Cu", "Cu", "Cu", "Cu", "Cu", "Cu", "Cu", "Cu", "Cu", "Cu", "Cu", "Cu", "Cu", "Cu", "Cu", "Cu", "Cu", "Cu", "Cu", "Cu", "Cu", "Cu", "Cu", "Cu", "Cu", "Cu", "Cu", "Cu", "Cu", "Cu", "Cu", "Cu", "Cu", "Cu", "Cu", "Cu", "Cu", "Cu", "Cu", "Cu", "Cu", "Cu", "Cu", "Cu", "Cu", "Cu", "Cu", "Cu", "Cu", "Cu", "Cu", "Cu", "Cu", "Cu", "Cu", "Cu"], "positions_angstrom": [[-12.654, 1.827, 5.5], [-14.236, 4.567, 5.5], [-9.491, 1.827, 5.5], [-11.073, 4.567, 5.5], [-6.327, 1.827, 5.5], [-7.909, 4.567, 5.5], [-3.163, 1.827, 5.5], [-4.745, 4.567, 5.5], [-15.818, 1.827, 5.5], [-1.581, 4.567, 5.5], [-11.074, 0.914, 5.5], [-12.656, 3.654, 5.5], [-7.91, 0.914, 5.5], [-9.492, 3.654, 5.5], [-4.747, 0.914, 5.5], [-6.328, 3.654, 5.5], [-1.583, 0.914, 5.5], [-3.165, 3.654, 5.5], [-14.238, 0.914, 5.5], [-0.001, 3.654, 5.5], [-12.656, 0.0, 7.142], [-14.238, 2.74, 7.142], [-9.492, 0.0, 7.142], [-11.074, 2.74, 7.142], [-6.328, 0.0, 7.142], [-7.91, 2.74, 7.142], [-3.164, 0.0, 7.142], [-4.746, 2.74, 7.142], [-15.82, 0.0, 7.142], [-1.582, 2.74, 7.142], [-12.656, 1.827, 8.954], [-14.238, 4.567, 8.954], [-9.492, 1.827, 8.954], [-11.074, 4.567, 8.954], [-6.328, 1.827, 8.954], [-7.91, 4.567, 8.954], [-3.164, 1.827, 8.954], [-4.746, 4.567, 8.954], [-0.0, 1.827, 8.954], [-1.582, 4.567, 8.954], [-11.074, 0.913, 8.954], [-12.656, 3.653, 8.954], [-7.91, 0.913, 8.954], [-9.492, 3.653, 8.954], [-4.746, 0.913, 8.954], [-6.328, 3.653, 8.954], [-1.582, 0.913, 8.954], [-3.164, 3.653, 8.954], [-14.238, 0.913, 8.954], [0.0, 3.653, 8.954], [-12.655, 0.003, 10.729], [-14.238, 2.745, 10.734], [-9.492, 0.0, 10.727], [-11.073, 2.742, 10.727], [-6.327, -0.002, 10.736], [-7.909, 2.738, 10.73], [-3.164, 0.002, 10.743], [-4.746, 2.74, 10.741], [0.0, 0.004, 10.741], [-1.581, 2.741, 10.743], [-12.646, 1.834, 12.504], [-14.228, 4.574, 12.518], [-9.494, 1.819, 12.502], [-11.072, 4.571, 12.501], [-6.336, 1.824, 12.515], [-7.913, 4.56, 12.504], [-3.164, 1.826, 12.527], [-4.754, 4.561, 12.524], [-15.812, 1.833, 12.527], [-1.575, 4.572, 12.524], [-11.066, 0.915, 12.501], [-12.646, 3.665, 12.505], [-7.916, 0.91, 12.507], [-9.494, 3.649, 12.499], [-4.752, 0.909, 12.522], [-6.333, 3.648, 12.522], [-1.576, 0.918, 12.53], [-3.168, 3.653, 12.525], [-14.23, 0.92, 12.512], [0.011, 3.66, 12.524], [-12.636, 0.034, 14.233], [-14.192, 2.74, 14.231], [-9.486, -0.029, 14.223], [-11.063, 2.748, 14.21], [-6.362, 0.009, 14.228], [-7.939, 2.737, 14.239], [-3.166, -0.006, 14.235], [-4.756, 2.717, 14.241], [0.03, 0.005, 14.246], [-1.577, 2.766, 14.234], [-8.785, 6.613, 16.588], [-7.711, 4.394, 16.571], [-6.605, 7.64, 16.586], [-10.96, 5.429, 16.581], [-9.836, 8.777, 16.605], [-14.148, 6.488, 16.568], [-13.094, 4.242, 16.595], [-12.033, 7.563, 16.641], [-16.223, 5.374, 16.854], [-15.258, 8.711, 16.648], [-19.394, 6.658, 16.638], [-18.245, 4.268, 16.606], [-17.233, 7.479, 16.759], [-21.387, 5.481, 16.754], [-20.387, 8.853, 16.794], [-8.288, 8.196, 18.544], [-7.247, 6.015, 18.548], [-6.206, 3.824, 18.577], [-10.394, 7.08, 18.52], [-9.342, 4.905, 18.532], [-13.552, 8.143, 18.563], [-12.502, 5.955, 18.552], [-11.447, 3.78, 18.526], [-15.636, 7.046, 18.606], [-14.583, 4.844, 18.58], [-18.828, 8.178, 18.602], [-17.796, 5.964, 18.628], [-16.724, 3.748, 18.628], [-20.952, 7.116, 18.602], [-19.875, 4.916, 18.632], [-8.811, 6.528, 20.475], [-7.756, 4.336, 20.475], [-6.702, 7.624, 20.475], [-10.92, 5.432, 20.475], [-9.866, 8.72, 20.475], [-14.084, 6.528, 20.475], [-13.029, 4.336, 20.475], [-11.975, 7.624, 20.475], [-16.193, 5.432, 20.475], [-15.139, 8.72, 20.475], [-19.357, 6.528, 20.475], [-18.303, 4.336, 20.475], [-17.248, 7.624, 20.475], [-21.466, 5.432, 20.475], [-20.412, 8.72, 20.475], [-8.284, 8.172, 22.255], [-7.229, 5.98, 22.255], [-6.174, 3.788, 22.255], [-10.393, 7.076, 22.255], [-9.338, 4.884, 22.255], [-13.557, 8.172, 22.255], [-12.502, 5.98, 22.255], [-11.447, 3.788, 22.255], [-15.666, 7.076, 22.255], [-14.611, 4.884, 22.255], [-18.83, 8.172, 22.255], [-17.775, 5.98, 22.255], [-16.721, 3.788, 22.255], [-20.939, 7.076, 22.255], [-19.884, 4.884, 22.255]]}, "structure_relaxed_by_DFT": {"cell_angstrom": [[-0.0, 5.48, 0.0], [-15.82, 0.0, 0.0], [0.0, 0.0, 27.755]], "elements": ["B", "B", "B", "B", "B", "B", "B", "B", "B", "B", "B", "B", "B", "B", "B", "B", "B", "B", "B", "B", "Zr", "Zr", "Zr", "Zr", "Zr", "Zr", "Zr", "Zr", "Zr", "Zr", "B", "B", "B", "B", "B", "B", "B", "B", "B", "B", "B", "B", "B", "B", "B", "B", "B", "B", "B", "B", "Zr", "Zr", "Zr", "Zr", "Zr", "Zr", "Zr", "Zr", "Zr", "Zr", "B", "B", "B", "B", "B", "B", "B", "B", "B", "B", "B", "B", "B", "B", "B", "B", "B", "B", "B", "B", "Zr", "Zr", "Zr", "Zr", "Zr", "Zr", "Zr", "Zr", "Zr", "Zr", "Cu", "Cu", "Cu", "Cu", "Cu", "Cu", "Cu", "Cu", "Cu", "Cu", "Cu", "Cu", "Cu", "Cu", "Cu", "Cu", "Cu", "Cu", "Cu", "Cu", "Cu", "Cu", "Cu", "Cu", "Cu", "Cu", "Cu", "Cu", "Cu", "Cu", "Cu", "Cu", "Cu", "Cu", "Cu", "Cu", "Cu", "Cu", "Cu", "Cu", "Cu", "Cu", "Cu", "Cu", "Cu", "Cu", "Cu", "Cu", "Cu", "Cu", "Cu", "Cu", "Cu", "Cu", "Cu", "Cu", "Cu", "Cu", "Cu", "Cu"], "positions_angstrom": [[-12.654, 1.827, 5.5], [-14.236, 4.567, 5.5], [-9.491, 1.827, 5.5], [-11.073, 4.567, 5.5], [-6.327, 1.827, 5.5], [-7.909, 4.567, 5.5], [-3.163, 1.827, 5.5], [-4.745, 4.567, 5.5], [-15.818, 1.827, 5.5], [-1.581, 4.567, 5.5], [-11.074, 0.914, 5.5], [-12.656, 3.654, 5.5], [-7.91, 0.914, 5.5], [-9.492, 3.654, 5.5], [-4.747, 0.914, 5.5], [-6.328, 3.654, 5.5], [-1.583, 0.914, 5.5], [-3.165, 3.654, 5.5], [-14.238, 0.914, 5.5], [-0.001, 3.654, 5.5], [-12.656, 0.0, 7.142], [-14.238, 2.74, 7.142], [-9.492, 0.0, 7.142], [-11.074, 2.74, 7.142], [-6.328, 0.0, 7.142], [-7.91, 2.74, 7.142], [-3.164, 0.0, 7.142], [-4.746, 2.74, 7.142], [-15.82, 0.0, 7.142], [-1.582, 2.74, 7.142], [-12.656, 1.827, 8.954], [-14.238, 4.567, 8.954], [-9.492, 1.827, 8.954], [-11.074, 4.567, 8.954], [-6.328, 1.827, 8.954], [-7.91, 4.567, 8.954], [-3.164, 1.827, 8.954], [-4.746, 4.567, 8.954], [0.0, 1.827, 8.954], [-1.582, 4.567, 8.954], [-11.074, 0.913, 8.954], [-12.656, 3.653, 8.954], [-7.91, 0.913, 8.954], [-9.492, 3.653, 8.954], [-4.746, 0.913, 8.954], [-6.328, 3.653, 8.954], [-1.582, 0.913, 8.954], [-3.164, 3.653, 8.954], [-14.238, 0.913, 8.954], [0.0, 3.653, 8.954], [-12.656, 0.001, 10.73], [-14.239, 2.743, 10.734], [-9.492, -0.0, 10.728], [-11.074, 2.74, 10.73], [-6.328, -0.004, 10.736], [-7.91, 2.738, 10.728], [-3.164, -0.002, 10.741], [-4.746, 2.738, 10.741], [-0.0, 0.002, 10.742], [-1.582, 2.739, 10.744], [-12.65, 1.832, 12.493], [-14.23, 4.571, 12.509], [-9.495, 1.821, 12.495], [-11.074, 4.572, 12.492], [-6.337, 1.824, 12.503], [-7.915, 4.56, 12.494], [-3.164, 1.824, 12.518], [-4.754, 4.561, 12.516], [-15.814, 1.832, 12.519], [-1.578, 4.57, 12.516], [-11.069, 0.913, 12.494], [-12.651, 3.662, 12.497], [-7.918, 0.909, 12.497], [-9.494, 3.648, 12.488], [-4.753, 0.904, 12.512], [-6.335, 3.646, 12.511], [-1.58, 0.914, 12.523], [-3.169, 3.648, 12.516], [-14.232, 0.917, 12.502], [0.007, 3.653, 12.515], [-12.642, 0.03, 14.209], [-14.195, 2.731, 14.212], [-9.488, -0.031, 14.205], [-11.071, 2.751, 14.196], [-6.369, 0.012, 14.21], [-7.941, 2.737, 14.206], [-3.172, -0.012, 14.215], [-4.762, 2.712, 14.223], [0.028, -0.005, 14.222], [-1.584, 2.763, 14.226], [-8.774, 6.594, 16.559], [-7.698, 4.39, 16.513], [-6.608, 7.623, 16.538], [-10.947, 5.416, 16.554], [-9.828, 8.757, 16.542], [-14.173, 6.476, 16.512], [-13.068, 4.239, 16.563], [-12.045, 7.543, 16.574], [-16.273, 5.396, 16.774], [-15.243, 8.746, 16.604], [-19.359, 6.654, 16.594], [-18.285, 4.277, 16.574], [-17.221, 7.535, 16.738], [-21.358, 5.472, 16.688], [-20.401, 8.824, 16.744], [-8.286, 8.19, 18.493], [-7.237, 6.007, 18.491], [-6.204, 3.814, 18.521], [-10.396, 7.075, 18.46], [-9.333, 4.894, 18.479], [-13.556, 8.147, 18.5], [-12.511, 5.958, 18.497], [-11.445, 3.777, 18.47], [-15.64, 7.058, 18.552], [-14.597, 4.858, 18.512], [-18.831, 8.184, 18.557], [-17.801, 5.975, 18.572], [-16.728, 3.768, 18.571], [-20.946, 7.104, 18.548], [-19.875, 4.91, 18.566], [-8.813, 6.53, 20.41], [-7.759, 4.338, 20.41], [-6.704, 7.626, 20.41], [-10.923, 5.434, 20.41], [-9.868, 8.722, 20.41], [-14.087, 6.53, 20.41], [-13.032, 4.338, 20.41], [-11.977, 7.626, 20.41], [-16.196, 5.434, 20.41], [-15.141, 8.722, 20.41], [-19.36, 6.53, 20.41], [-18.305, 4.338, 20.41], [-17.251, 7.626, 20.41], [-21.469, 5.434, 20.41], [-20.414, 8.722, 20.41], [-8.286, 8.174, 22.191], [-7.231, 5.982, 22.191], [-6.177, 3.79, 22.191], [-10.395, 7.078, 22.191], [-9.341, 4.886, 22.191], [-13.559, 8.174, 22.191], [-12.505, 5.982, 22.191], [-11.45, 3.79, 22.191], [-15.669, 7.078, 22.191], [-14.614, 4.886, 22.191], [-18.832, 8.174, 22.191], [-17.778, 5.982, 22.191], [-16.723, 3.79, 22.191], [-20.942, 7.078, 22.191], [-19.887, 4.886, 22.191]]}, "notes_on_the_results": {"known_limit": "The work to part is the strained film's, while the metal's surface energy is the unstrained one. The contact angle, the cap on the work of adhesion and any interface energy therefore mix the two, and may be biased where the strain changes the film's area by over 5%, as it does in this cell. The size of that bias wasn't calculated. "}, "run_times": ["search of a film's placings with PET-MAD (150 atoms): 42 s on 16 vCPUs (Intel Xeon).", "r²SCAN+rVV10 relaxation of a slab, 5 runs (60 to 150 atoms): 39 to 428 s each on 16 vCPUs (AMD EPYC, Intel Xeon)."]}